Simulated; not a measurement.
{"film": "Mo", "face": "Mo(321)", "precursor": "MoO2I2", "co_reactants": ["NH3"], "about": "A calculated cycle of thermal atomic layer deposition (ALD), in growth on one face of the film itself, so it says nothing of nucleation on another material. Its values are calculated, and use a measurement only where they say so. The precursor and the process may never have been tried, and volatility wasn't calculated. * marks an adsorbed species, (g) a gas and (s) a solid. Formulas show which atoms are joined, and no multiple bonds.", "caveat": "In rev-vdW-DF2's tests of this slab with Cl, CO and an adatom, a finer k-mesh than the energies' moved an energy of adsorption by up to 0.02 eV (0.9%), a wider cell (where the site was the same) by 0.010 eV (0.5%), and more held layers by 0.007 eV (0.4%), where the percentages are of those energies' mean size.", "series": ["Thermal ALD on Mo(321) with NH3, in which the metal's precursor changes", "Thermal ALD on Mo(321) from MoO2I2, in which the co-reactant changes", "Thermal ALD from MoO2I2 and NH3, in which the film or its face changes"], "conditions": "MoO2I2 at 10 Pa for 2 s, then NH3 at 100 Pa for 10 s, each followed by 5 s in vacuum.", "method": {"slab": "The slab was cut from the crystal at rev-vdW-DF2's lattice (a = 3.149 Å), and is 8.2 Å thick, with its lowest 45% of atoms held. It has narrow (110) terraces, between close-packed steps.", "dft": "Plane-wave PAW DFT in our DFT code. Each adsorbed fragment and each step was calculated alone on a slab about 11 to 14 Å wide. Learned potentials proposed poses and paths, and rev-vdW-DF2 gave the structures and the adsorbates' harmonic vibrations. r²SCAN+rVV10, optB88-vdW and RPBE are single points on those. optB88-vdW is close kin to rev-vdW-DF2, so their agreement shows little. RPBE has no dispersion, and can leave a molecule unbound on those structures, which acts as a false barrier to its landing, so its kinetics means little for bulky precursors.", "network": "The steps were listed by rule: the loss of each ligand, the scissions of small fragments, chosen transfers of H and of ligands, and the ways to volatile products. A step outside that list may be faster. A metal complex or silane that any of our cycles doses is taken only in the pose in which it lands, even where a step makes it on the face. Some have a form that is lower by 0.2 to about 2 eV, so such a step can be far too slow.", "rates": "Harmonic transition-state theory, on the adsorbates' own modes less a saddle's lowest, with those under 50 cm⁻¹ raised to that, and ideal gases with their full entropy. There's no tunnelling, and equivalent paths count once. Diffusion and a molecule's landing in its adsorbed state are assumed to have no barrier. An atom joins or leaves a solid, with no barrier, as a bare adatom. On a flat face a lone one usually lies well above the solid, so the last ligand may leave more easily at a real step or island. A metal atom can also do so with one of the face's O, as at a kink, and in a further run with one halogen. Either can give etching, which may or may not be real. Where DFT's layers of a compound film's own elements, or of Al or Zn, gather into islands, atoms also pass straight between those and the solids, which can speed etching as well as growth, though a step's values are a lone adatom's. Other atoms first have to leave theirs.", "simulation": "Our own mean-field rate equations, with 15 sites a nm² and nothing fitted to measurements, ran from the clean face for up to 100 cycles. Residues can go on building up for thousands, so even a growth that isn't marked as still changing may later fall, or stop. By-products never return, one with a metal, Si or B but no C or H leaves no faster than its vapour pressure in that functional allows (where it isn't also a reactant, and the calculated solids and 100 Pa of O2 can make it up; RPBE's is often many powers of ten above the others', and can give false etching), and the face keeps its structure. In a cycle, residues stay on top and block the face, and a solid that their chemical potentials favour is only noted. The precursor was also run by itself, on the steps that all its cycles on this face share, and once more with its metal's carbides, nitrides, oxides and phosphides free to grow and one atomic layer of the film within reach. Any carbon of its own can also become graphite, with no barrier, in a third such run, and in no other. In those three its own O, and its N except on a nitride, are crowded as its other fragments are. No other solid has a surface of its own, so the model can miss the growth of an oxide that ends a real window. The cycles ended sooner only where they repeated exactly, or were very slow to integrate. Any others are marked as still changing if their deposit varied by over 5% plus 0.005 atoms a nm² in the last 30, unless they swing. A swing's mean can depend on the time steps. Bare foreign adatoms that are under 1e-20 a site name no solid, unless the face also holds islands of them, or bare carbon chains. A gas whose solids weren't calculated is assumed to have another halide's vapour pressure: MoOI4 takes MoOBr4's. In rev-vdW-DF2 at 300 °C, 37 pairs of one metal's like chlorides, bromides and iodides, of which at least one was under 100 Pa, differed by a mean 0.8 powers of ten (6% of the free energy of vaporisation), and Mo's and Rh's fluorides by up to 4.", "crowding": "A fragment's binding weakens as in DFT's layers of it, or of one with the same two or more atoms other than H, and steeply beyond the densest, which a small cell can make too sharp for a large ligand. Any other, and NH3, is raised by the layer's spreading pressure times its van der Waals footprint, and if it's volatile by at most its binding. Any attraction in DFT's layers is left out, unless single atoms gather into islands. A gas with a calculated vapour pressure counts as volatile above 1e-4 Pa, a sharp switch that can itself start or stop the growth. Only this cycle's own layers lend their curves, so another cycle on this face may crowd the same fragment differently. A molecule that may lie on top of the layer takes almost no room, so one that evaporates slowly can pile up past a layer. A metal complex's saddle is raised as its reactants are, and any other by the mean of its two sides. There are no hydrogen bonds between unlike species, so NH3 and H2O are hindered too much. In 5678 of our rev-vdW-DF2 calculations of a fragment or a saddle in a layer of another, made after this rule was chosen, the mean rise was 0.52 eV, and 0.80 eV by this rule, whose mean error was 0.50 eV (77% of the rises' mean size). 40% of those layers were of O, CO, Cl or F, and 75% on pure metals. A full layer can jam, since a step's products need their whole size in it, which can give a false lack of growth. Growth can be very sensitive to those sizes: making one residue 7% smaller cut one cycle's a hundredfold, and giving fragments that differ only in H their own sizes, in place of one, moved some onsets by over 200 K, in several functionals alike. The model also assumes that H crowds only H, that bare metal atoms crowd only each other, that a co-reactant's own O, N, halogen, Si, B, Al or Zn species crowd only each other (but for O beside a halide or oxide precursor), and that all the rest crowd each other. In DFT's layers those groups do crowd each other. The assumption stands in for a real layer's defects and for reactions on top of it, so the groups' amounts can add up to more than a real face holds. One further run has a single group."}, "checks_against_measurements": ["This model missed our pass mark against published processes (70% of each outcome right, and temperatures within 50 K, better than guessing their median and 75% in order). So did an earlier version, whose cases guided its changes. It ran at its own doses, on flat faces, and is fitted to no case, but wasn't built blind to any. Growth counted, self-limited or not, at any temperature that the paper tried, unless one foreign solid stayed favoured. The figures are rev-vdW-DF2's. Its new cases are too few for a pass. Of 6 processes that grew the metal, it grew it in 3, but all of those are just old cases with one more dose. In 6 that grew an oxide or a nitride, it grew no metal, but nothing else either. For 7 precursors, its temperatures of decomposition were a mean 219 K from the published ones (42% of the absolute temperature; +162 K with its sign), or 120 K (23%; +40 K) if their carbon can become graphite, against 85 K for guessing their median. Many of the published ones are only upper bounds, and one is disputed. On the old cases, which are no test of the changes, it grew the metal in 19 of the 24 that did (RPBE in 4, and rev-vdW-DF2 in 2 if every adsorbate crowds every other), and wrongly in 3 of the 11 that didn't. It was off by 78 K (16%; +58 K) in 18 lowest reported temperatures of growth, against 47 K for guessing, and by 267 K (50%; +255 K) in 8 of decomposition, or 126 K (24%; +37 K) with graphite, against 86 K. Temperatures outside 50 to 650 °C count as those ends, and without graphite 9 of the 15 precursors didn't decompose below 650 °C. Most of the processes that grew the metal burn the ligands of Ru, Rh or Ir, and none confirms the model's growth from a chloride, or of a silicide or an aluminide.", "Against the tabulated enthalpies of 26 whole reactions of 12 precursors (halides, carbonyls and RuO₄), for each molecule of precursor, the mean absolute error was 1.57 eV (47% of the mean size) in rev-vdW-DF2, 1.59 (47%) in r²SCAN+rVV10, 1.94 (57%) in optB88-vdW and 1.76 (52%) in RPBE. Every one was too far uphill in every method, so the methods' spread doesn't show this error. VASP repeated three of them in all but RPBE, and was a further 0.05 to 0.36 eV uphill (2% to 13% of the error). In rev-vdW-DF2, 93 differences between them of over 0.3 eV (5.1 on average) were 15% off, and 95% had the right sign. So rev-vdW-DF2 missed our pass mark (0.5 eV and 15%). For 3 that burn two precursors' ligands, the mean absolute error was 5.53 eV (8.9% of the mean size) in rev-vdW-DF2, 4.46 (7.1%) in r²SCAN+rVV10, 5.67 (9.1%) in optB88-vdW and 4.88 (7.8%) in RPBE. So rev-vdW-DF2 missed our pass mark (the same).", "Against 15 barriers of small molecules on Ru, Rh, Ir and NiAl, derived from measurements (three are those of functionals that match molecular beams, one of them RPBE), the mean absolute error was 0.41 eV (46% of the mean size) in rev-vdW-DF2, 0.50 (55%) in r²SCAN+rVV10, 0.35 (39%) in optB88-vdW and 0.16 (18%) in RPBE. On average rev-vdW-DF2 put the 7 from the gas 0.56 eV (77%) too low, the 5 splittings on the surface 0.29 eV (31%) too low and the 3 recombinations 0.28 eV (22%) too high. In rev-vdW-DF2, 29 differences between them of over 0.2 eV (0.87 on average) were 58% off, and 86% had the right sign. So rev-vdW-DF2 missed our pass mark (0.2 eV and 25%, with differences under 50% off and 85% right in sign). RPBE met it. Trends between faces are barely tested. No measured case had a halogen, a precursor or a large ligand, or was on Mo or a silicide.", "Against 9 binding energies of H, O and small molecules on Ru, Rh and Ir, derived from measurements, the mean absolute error was 0.33 eV (29% of the mean size) in rev-vdW-DF2, 0.49 (43%) in r²SCAN+rVV10, 0.33 (29%) in optB88-vdW and 0.29 (25%) in RPBE. In rev-vdW-DF2, all of them were too strong. RPBE's error is mostly that of NH₃ and two alkanes, which it binds too weakly or not at all. In rev-vdW-DF2, 7 differences between them of over 0.2 eV (0.61 on average) were 25% off, and 100% had the right sign. So rev-vdW-DF2 missed our pass mark (0.2 eV and 25%, with differences under 50% off and 85% right in sign). Trends between faces are barely tested. No measured case had a halogen, a precursor or a large ligand, or was on Mo or a compound."], "this_network": {"fragments": 37, "steps": {"with a saddle": 52, "with no saddle on their lowest proposed path": 5, "with an estimated top": 5, "dropped, since a fragment of theirs falls apart by itself": 1}, "layers": 9}, "how_steps_are_given": "Each functional's list is the reaction energy and the barrier (electronic, in eV), and log10 of the rate constant per second at 200, 300 and 400 °C. All are for the bare face, and count from reactants that lie apart, so crowding changes them. A rate is the constant times each reactant's coverage, and a landing's is for one site at its dose's pressure. The bonds and the prefactor are rev-vdW-DF2's, and the prefactor goes with the electronic barrier at 300 °C. The lists of fastest steps rank only scissions, chosen transfers and desorption, and not additions or most other reverse steps, which may be faster.", "cycle": {"simulation": "rev-vdW-DF2's at 400 °C", "outcome": "no growth of Mo, with solid MoO2 favoured", "route": "A closed route for one unit of film, which doesn't run at any useful rate. It's pieced together from the commonest steps in any of that simulation's cycles, with a preference for taking up a co-reactant and for ordinary by-products.", "net": {"reaction": "MoO2I2(g) + 2 NH3(g) → Mo(s) + N2(g) + 2 H2O(g) + 2 HI(g)", "electronic energy, and free energy at 200, 300 and 400 °C with each gas at 1 bar, in eV": {"rev-vdW-DF2": [2.26, 0.72, 0.46, 0.2], "r²SCAN+rVV10": [2.4, 0.86, 0.6, 0.34], "optB88-vdW": [2.46, 0.92, 0.66, 0.4], "RPBE": [2.43, 0.89, 0.63, 0.37]}, "agreement": "The functionals agree on the sign at 300 °C, where they differ by up to 0.20 eV, or 34% of its mean size.", "by_other_methods": {"about": "Enthalpy at 298 K, partly from measurement. The gases and the solid's free atoms are in each method, in Gaussians, with rev-vdW-DF2's vibrations. The atoms condense by their elements' measured enthalpies of sublimation (CRC Handbook, 2000), and a compound forms from its elements in rev-vdW-DF2. It has no spin–orbit coupling, whose lowering of a heavy atom would put deposition further downhill. No rate or simulation uses it. Against the tabulated enthalpies of 12 reductions of gaseous halides and oxides by H₂, the mean absolute error was 0.46 eV (20% of the mean size) in ωB97M-V, 0.55 (23%) in ωB97M(2) and 0.35 (15%) in CCSD(T). So ωB97M-V missed our pass mark (0.5 eV and 15%). On the 26 reactions by which the slabs' methods were checked, the mean absolute error was 0.72 eV (21% of the mean size) in ωB97M-V, 0.85 (25%) in ωB97M(2) and 0.32 (9.4%) in CCSD(T). On the 3 that burn ligands, the mean absolute error was 1.68 eV (2.7% of the mean size) in ωB97M-V, 1.68 (2.7%) in ωB97M(2) and 0.32 (2.1%) in CCSD(T) (on the 1 that gave a value). No scored case had Rh or Ir.", "enthalpy_at_25_°C_eV": {"CCSD(T)": 0.45, "ωB97M-V": -0.07, "ωB97M(2)": 1.02}}}, "doses": [{"dose": "MoO2I2", "sum": "MoO2I2(g) + 2 H* → Mo(s) + 2 HI(g) + 2 O*", "steps": [{"step": "MoO2I2(g) → MoO2I2*", "rev-vdW-DF2": [-7.06, 0.0, 3.6, 3.6, 3.5], "r²SCAN+rVV10": [-7.81, 0.0, 3.6, 3.6, 3.5], "optB88-vdW": [-6.9, 0.0, 3.6, 3.6, 3.5], "RPBE": [-4.81, 0.0, 3.6, 3.6, 3.5]}, {"step": "MoO2I2* → MoOI2* + O*", "note": "In DFT further bonds parted beyond its top.", "rev-vdW-DF2": [-0.68, 0.19, 10.5, 10.8, 11.1], "r²SCAN+rVV10": [-0.75, 0.18, 10.6, 11.0, 11.2], "optB88-vdW": [-0.67, 0.15, 10.9, 11.2, 11.4], "RPBE": [-0.84, 0.09, 11.6, 11.8, 11.9], "bonds_at_the_saddle": "Mo–O 2.37 Å", "log10_prefactor": 12.5}, {"step": "MoOI2* → MoOI* + I*", "rev-vdW-DF2": [-0.28, 0.06, 11.4, 11.5, 11.6], "r²SCAN+rVV10": [-0.34, 0.05, 11.5, 11.6, 11.7], "optB88-vdW": [-0.3, 0.04, 11.6, 11.7, 11.7], "RPBE": [-0.4, 0.01, 11.9, 11.9, 12.0], "bonds_at_the_saddle": "Mo–I 4.05 Å", "log10_prefactor": 12.0}, {"step": "MoOI* → MoO* + I*", "rev-vdW-DF2": [-0.04, 0.11, 10.7, 11.0, 11.1], "r²SCAN+rVV10": [-0.05, 0.14, 10.5, 10.7, 10.9], "optB88-vdW": [-0.04, 0.08, 11.0, 11.2, 11.3], "RPBE": [-0.08, 0.06, 11.3, 11.4, 11.5], "bonds_at_the_saddle": "Mo–I 4.13 Å", "log10_prefactor": 11.9}, {"step": "MoO* → Mo(s) + O*, as at a kink, with no saddle by assumption", "reaction_energy_eV": {"rev-vdW-DF2": -0.34, "r²SCAN+rVV10": -0.37, "optB88-vdW": -0.3, "RPBE": -0.28}}, {"step": "OH* + I* → HI* + O*", "times": "2", "rev-vdW-DF2": [1.69, 1.73, -4.3, -1.3, 0.8], "r²SCAN+rVV10": [1.9, 1.97, -6.9, -3.5, -1.1], "optB88-vdW": [1.69, 1.73, -4.3, -1.4, 0.7], "RPBE": [1.79, 1.88, -5.9, -2.7, -0.4], "bonds_at_the_saddle": "I–H 1.72 Å, H–O 1.90 Å", "log10_prefactor": 13.8}, {"step": "HI* → HI(g)", "times": "2", "rev-vdW-DF2": [0.97, 0.97, 5.2, 6.8, 8.0], "r²SCAN+rVV10": [1.07, 1.07, 4.1, 5.9, 7.2], "optB88-vdW": [0.96, 0.96, 5.3, 7.0, 8.1], "RPBE": [0.42, 0.42, 11.0, 11.7, 12.1], "log10_prefactor": 15.4}, {"step": "NH* + O* → OH* + N*", "times": "2", "rev-vdW-DF2": [0.52, 0.89, 4.6, 6.1, 7.1], "r²SCAN+rVV10": [0.54, 1.0, 3.4, 5.0, 6.2], "optB88-vdW": [0.51, 0.91, 4.4, 5.9, 6.9], "RPBE": [0.38, 0.94, 4.1, 5.6, 6.7], "bonds_at_the_saddle": "N–H 1.37 Å, H–O 1.20 Å", "log10_prefactor": 13.8}, {"step": "H* + N* → NH*", "times": "2", "rev-vdW-DF2": [0.26, 1.23, 0.4, 2.6, 4.2], "r²SCAN+rVV10": [0.31, 1.36, -1.1, 1.4, 3.2], "optB88-vdW": [0.27, 1.3, -0.4, 2.0, 3.7], "RPBE": [0.29, 1.32, -0.6, 1.8, 3.5], "bonds_at_the_saddle": "N–H 1.43 Å", "log10_prefactor": 13.4}]}, {"dose": "NH3", "sum": "2 NH3(g) + 2 O* → N2(g) + 2 H2O(g) + 2 H*", "steps": [{"step": "NH3(g) → NH3*", "times": "2", "rev-vdW-DF2": [-1.19, 0.0, 5.3, 5.2, 5.2], "r²SCAN+rVV10": [-1.3, 0.0, 5.3, 5.2, 5.2], "optB88-vdW": [-1.19, 0.0, 5.3, 5.2, 5.2], "RPBE": [-0.76, 0.0, 5.3, 5.2, 5.2]}, {"step": "NH3* + O* → NH2* + OH*", "times": "2", "rev-vdW-DF2": [-0.52, 0.64, 6.6, 7.5, 8.2], "r²SCAN+rVV10": [-0.62, 0.62, 6.8, 7.7, 8.4], "optB88-vdW": [-0.53, 0.67, 6.3, 7.3, 8.0], "RPBE": [-0.58, 0.61, 7.0, 7.8, 8.5], "bonds_at_the_saddle": "N–H 1.37 Å, H–O 1.25 Å", "log10_prefactor": 13.2}, {"step": "NH2* → NH* + H*", "times": "2", "rev-vdW-DF2": [-0.4, 1.03, 3.7, 5.3, 6.4], "r²SCAN+rVV10": [-0.48, 1.09, 3.0, 4.7, 5.9], "optB88-vdW": [-0.38, 1.11, 2.7, 4.5, 5.8], "RPBE": [-0.27, 1.25, 1.3, 3.4, 4.8], "bonds_at_the_saddle": "N–H 1.34 Å", "log10_prefactor": 14.3}, {"step": "NH* + O* → OH* + N*", "times": "2", "values": "as above"}, {"step": "2 OH* → H2O* + O*", "times": "2", "note": "Its lowest proposed path had no saddle. Any further barrier is the height of a pose on that path over the lowest one.", "rev-vdW-DF2": [0.94, 0.94, 3.2, 4.7, 5.8], "r²SCAN+rVV10": [1.05, 1.05, 2.0, 3.7, 4.9], "optB88-vdW": [0.99, 0.99, 2.7, 4.3, 5.4], "RPBE": [1.0, 1.23, -0.4, 1.7, 3.2], "log10_prefactor": 13.0}, {"step": "H2O* → H2O(g)", "times": "2", "rev-vdW-DF2": [0.85, 0.85, 6.8, 8.2, 9.1], "r²SCAN+rVV10": [0.98, 0.98, 5.4, 7.1, 8.2], "optB88-vdW": [0.85, 0.85, 6.8, 8.2, 9.2], "RPBE": [0.47, 0.47, 10.8, 11.5, 12.0], "log10_prefactor": 15.7}, {"step": "2 N* → N2*", "rev-vdW-DF2": [1.49, 1.7, -5.1, -2.0, 0.3], "r²SCAN+rVV10": [1.68, 1.91, -7.3, -3.8, -1.3], "optB88-vdW": [1.53, 1.74, -5.5, -2.3, 0.0], "RPBE": [1.61, 1.84, -6.6, -3.2, -0.8], "bonds_at_the_saddle": "N–N 1.72 Å", "log10_prefactor": 13.0}, {"step": "N2* → N2(g)", "rev-vdW-DF2": [1.91, 1.91, -3.3, 0.2, 2.6], "r²SCAN+rVV10": [2.03, 2.03, -4.6, -0.9, 1.7], "optB88-vdW": [1.79, 1.79, -2.1, 1.2, 3.5], "RPBE": [0.99, 0.99, 6.4, 8.2, 9.5], "log10_prefactor": 17.0}]}]}, "competing_reactions": {"fastest_steps_of_each_reactant_and_ligand": {"MoO2I2*": [{"step": "MoO2I2* → MoO2I* + I*, with no saddle by assumption", "note": "Many starts of MoO2I2* fell apart as they relaxed on the learned potential PET-MAD, so the simulation lets it split and rejoin with no saddle, beside any path that has one. DFT didn't test that.", "reaction_energy_eV": {"rev-vdW-DF2": -0.19, "r²SCAN+rVV10": -0.22, "optB88-vdW": -0.2, "RPBE": -0.24}}, {"step": "MoO2I2* → MoO2I* + I*", "rev-vdW-DF2": [-0.19, 0.19, 10.7, 11.1, 11.3], "r²SCAN+rVV10": [-0.22, 0.18, 10.9, 11.2, 11.4], "optB88-vdW": [-0.2, 0.2, 10.6, 11.0, 11.3], "RPBE": [-0.24, 0.15, 11.2, 11.4, 11.6], "bonds_at_the_saddle": "Mo–I 3.27 Å", "log10_prefactor": 12.8}, {"step": "MoO2I2* → MoOI2* + O*", "values": "as above"}, {"step": "MoO2I2* → MoO2I2(g)", "rev-vdW-DF2": [7.06, 7.06, -56.3, -43.4, -34.3], "r²SCAN+rVV10": [7.81, 7.81, -64.3, -50.0, -39.9], "optB88-vdW": [6.9, 6.9, -54.6, -41.9, -33.0], "RPBE": [4.81, 4.81, -32.3, -23.5, -17.4], "log10_prefactor": 18.7}], "NH3*": [{"step": "NH3* + N* → NH2* + NH*", "rev-vdW-DF2": [-1.04, 0.44, 8.8, 9.3, 9.7], "r²SCAN+rVV10": [-1.16, 0.51, 8.0, 8.6, 9.1], "optB88-vdW": [-1.04, 0.46, 8.6, 9.1, 9.6], "RPBE": [-0.95, 0.64, 6.7, 7.6, 8.2], "bonds_at_the_saddle": "N–H 1.26 Å, N–H 1.36 Å", "log10_prefactor": 13.2}, {"step": "NH3* → NH2* + H*", "rev-vdW-DF2": [-1.3, 0.65, 6.8, 7.7, 8.4], "r²SCAN+rVV10": [-1.47, 0.62, 7.0, 7.9, 8.5], "optB88-vdW": [-1.31, 0.68, 6.4, 7.4, 8.1], "RPBE": [-1.24, 0.74, 5.8, 6.9, 7.6], "bonds_at_the_saddle": "N–H 1.37 Å", "log10_prefactor": 13.4}, {"step": "NH3* + O* → NH2* + OH*", "values": "as above"}, {"step": "NH3* → NH3(g)", "rev-vdW-DF2": [1.19, 1.19, 3.4, 5.4, 6.7], "r²SCAN+rVV10": [1.3, 1.3, 2.2, 4.4, 5.9], "optB88-vdW": [1.19, 1.19, 3.4, 5.3, 6.7], "RPBE": [0.76, 0.76, 7.9, 9.1, 9.9], "log10_prefactor": 15.8}]}, "the_precursor_alone": {"about": "One dose and purge of the precursor on the clean face at 400 °C, in rev-vdW-DF2's simulation.", "gases_given_off_less_taken_up_per_nm2": {"MoO2I2(g)": -10, "MoOI3(g)": 5.5, "I2(g)": 2.0, "MoI4(g)": 0.052, "I(g)": 0.015}, "left_on_each_nm2": {"O*": 15}, "doubt": "For its gases to leave at 400 °C, the model's crowding has to weaken their binding: MoOI3's by at least 4.7 eV and I2's by at least 3.1 eV. On a real face they may stay, or react in another way.", "one_of_its_routes": "MoO2I2(g) → 1/3 Mo(s) + 2/3 MoOI3(g) + 4/3 O*", "steps": [{"step": "MoO2I2(g) → MoO2I2*", "values": "as above"}, {"step": "MoO2I2* → MoOI2* + O*", "times": "2/3", "values": "as above"}, {"step": "MoO2I2* → MoO2I* + I*, with no saddle by assumption", "times": "1/3", "values": "as above"}, {"step": "MoO2I* → MoO2* + I*", "times": "1/3", "rev-vdW-DF2": [-0.94, 0.13, 10.8, 11.1, 11.2], "r²SCAN+rVV10": [-0.99, 0.1, 11.1, 11.3, 11.4], "optB88-vdW": [-0.94, 0.13, 10.8, 11.1, 11.2], "RPBE": [-1.11, 0.1, 11.2, 11.3, 11.5], "bonds_at_the_saddle": "Mo–I 3.26 Å", "log10_prefactor": 12.2}, {"step": "MoOI2* + I* → MoOI3*", "times": "2/3", "rev-vdW-DF2": [0.93, 0.96, 1.7, 3.5, 4.8], "r²SCAN+rVV10": [1.02, 1.04, 0.8, 2.8, 4.1], "optB88-vdW": [0.85, 0.9, 2.4, 4.0, 5.2], "RPBE": [1.04, 1.08, 0.5, 2.5, 3.9], "bonds_at_the_saddle": "Mo–I 3.24 Å", "log10_prefactor": 12.0}, {"step": "MoOI3* → MoOI3(g)", "times": "2/3", "rev-vdW-DF2": [7.51, 7.51, -59.8, -46.0, -36.4], "r²SCAN+rVV10": [8.11, 8.11, -66.3, -51.4, -40.9], "optB88-vdW": [7.34, 7.34, -58.0, -44.6, -35.1], "RPBE": [5.24, 5.24, -35.6, -26.1, -19.4], "log10_prefactor": 20.0}, {"step": "MoO2* → MoO* + O*", "times": "1/3", "rev-vdW-DF2": [0.12, 0.96, 3.1, 4.9, 6.2], "r²SCAN+rVV10": [0.07, 0.96, 3.2, 4.9, 6.2], "optB88-vdW": [0.12, 0.91, 3.6, 5.3, 6.5], "RPBE": [0.03, 0.9, 3.7, 5.4, 6.6], "bonds_at_the_saddle": "Mo–O 2.34 Å", "log10_prefactor": 13.3}, {"step": "MoO* → Mo(s) + O*, as at a kink, with no saddle by assumption", "times": "1/3", "values": "as above"}]}, "by_thermodynamics": {"about": "Each reactant's most favourable overall reaction by itself or with the film, whatever its rate, among the calculated solids and this network's gases, by rev-vdW-DF2's free energy at 300 °C.", "MoO2I2": {"reaction": "Mo(s) + MoO2I2(g) → MoI2(s) + MoO2(s)", "electronic energy, and free energy at 200, 300 and 400 °C with each gas at 1 bar, in eV": {"rev-vdW-DF2": [-2.69, -1.48, -1.24, -1.01], "r²SCAN+rVV10": [-3.13, -1.92, -1.68, -1.45], "optB88-vdW": [-2.95, -1.74, -1.5, -1.27], "RPBE": [-0.73, 0.47, 0.71, 0.95]}, "agreement": "The functionals disagree on the sign at 300 °C, where they differ by up to 2.39 eV, or 186% of its mean size."}, "NH3": {"reaction": "2 Mo(s) + NH3(g) → Mo2N(s) + 3/2 H2(g)", "electronic energy, and free energy at 200, 300 and 400 °C with each gas at 1 bar, in eV": {"rev-vdW-DF2": [-0.29, -0.78, -0.82, -0.86], "r²SCAN+rVV10": [-0.12, -0.61, -0.64, -0.69], "optB88-vdW": [-0.35, -0.84, -0.88, -0.92], "RPBE": [0.37, -0.12, -0.16, -0.2]}, "agreement": "The functionals agree on the sign at 300 °C, where they differ by up to 0.72 eV, or 115% of its mean size."}}, "decomposition_in_the_gas": {"method": "Single points in Gaussian bases in our DFT code, on PBE0-D3(BJ) structures, for the single steps that a search with the learned potential OrbMol-v2 found likeliest. Saddles have transition-state theory's rates, and bonds that break without one a ceiling, from rejoining at every collision. The rates are for 10 Pa of the vapour in 100 Pa of N2, and are forward ones alone, so less is lost where the products rejoin. Surfaces, chains and routes of several steps aren't counted, and can be far faster. Against 5 measured rates of silanes' and aluminium alkyls' eliminations at high pressure, the rates were off by a mean factor of 18.1 in ωB97M-V, 19.8 in PBE0-D3(BJ) and 86.0 in r²SCAN-D4. As free-energy barriers, in ωB97M-V, 8 differences between them of over 0.2 eV (0.68 on average) were 29% off, and 100% had the right sign. So ωB97M-V missed our pass mark (tenfold, with differences under 50% off and 85% right in sign). No transition metal's rate was checked, nor the slowing at low pressure. These rates aren't in the simulation.", "MoO2I2": {"fastest_at_400_°C": "MoO2I2 → MoO2I + I", "log10 of a ceiling on the calculated channels' forward rate per second at 200, 300 and 400 °C": {"ωB97M-V": [-12.8, -8.4, -5.3], "PBE0-D3(BJ)": [-15.4, -10.5, -7.0], "r²SCAN-D4": [-16.6, -11.4, -7.8], "ωB97M(2)": [-16.1, -11.0, -7.5], "CCSD(T)": [-15.3, -10.3, -6.9]}}, "NH3": {"fastest_at_400_°C": "NH3 → NH2 + H", "log10 of a ceiling on the calculated channels' forward rate per second at 200, 300 and 400 °C": {"ωB97M-V": [-38.2, -29.6, -23.6], "PBE0-D3(BJ)": [-36.8, -28.6, -22.7], "r²SCAN-D4": [-36.3, -28.1, -22.3], "ωB97M(2)": [-38.4, -29.8, -23.8], "CCSD(T)": [-37.9, -29.4, -23.5]}}}}, "simulated_growth": {"about": "Simulated every 25 °C. Growth is the metal's atoms a nm² in the last cycle, and counts from 0.15. It's unlimited, as in chemical vapour deposition, if it's over 30 or if a dose of the precursor by itself still deposits over a quarter as much after 200 to 1,900 s of it, on the shared steps, which lack any traps or routes that this cycle's add. That deposit may then still be changing, by tenfold or more. What one reactant deposits otherwise is named at about that share, and etching is a net loss of the metal. Such rates assume an endless supply of gas. Self-limited growth needn't be saturated, since the cycle may clear the residues that stop a reactant by itself. A window is where growth is self-limited, the metal's share of the deposit is within 9 at.% of the film's, the precursor doesn't go on depositing with its residues, and no foreign solid is named. One is named only if it's favoured at the end of every dose (in unlimited growth, of the precursor's), among the elements and the incomplete set of compounds, nearly all binary, that were calculated. The face also has to hold over one atom a nm² of each of its foreign elements, even if only in whole ligands, so a solid may be favoured within a window too. Of several, the one that gains most for each of its atoms is named, though another may be more stable. All four functionals put every checked deposition from a halide, a carbonyl or RuO4 too far uphill, by about half of its enthalpy's mean size, so a lack of growth, or etching, may be false even where they agree.", "doubt": "In the model all sites are alike, and each fragment and top has the best place that was found, so on this face every site can act as the step's edge, and the terraces have no paths of their own. MoO3 leaves as fast as its vapour pressure in the model allows at 650 °C in rev-vdW-DF2. That rate is an upper bound, and the pressure can be several powers of ten off, so any etching, onset or end of growth there is unsure. In rev-vdW-DF2 MoO2I2's dose is over 10,000 times its vapour pressure at 50 to 75 °C, so it would probably just condense there. The model doesn't let it, so any growth there may be false. Near or below the simulated amounts of N* and O*, DFT's layers rebuild the face or react, so their saturation is unsure, and a real face may go on reacting.", "rev-vdW-DF2": {"outcomes": {"50 to 225 °C": "no growth of Mo, with solid MoN favoured", "250 to 325 °C": "no growth of Mo, with solid MoO2 favoured; the precursor by itself deposits more if its residues can form MoO2", "350 to 650 °C": "no growth of Mo, with solid MoO2 favoured"}, "°C": [100, 150, 200, 250, 300, 350, 400], "Mo in a cycle": [0, 0, 0.023, 0, 0, 0, 0], "Mo from the precursor alone": [0, 0, 0.023, 0.027, 0, 0, 0], "the same if its residues can form solids": [0, 0, 0.024, 0.36, 1.1, 0.02, 0], "still_changing_in_the_last_cycle": "200 °C", "earlier_cycles_that_did_grow_where_the_last_doesn't,_if_ten_or_more": {"225 °C": 16}, "at_400_°C_where_the_cycles_give_no_growth": {"left_on_each_nm2": {"O*": 16, "N*": 7.5}, "most_limiting_step": "The face is still slowly filling with O, of which the doses remove less than they bring."}}, "r²SCAN+rVV10": {"outcomes": {"50 to 75 °C": "no growth of Mo, with solid MoO2 favoured", "100 to 225 °C": "no growth of Mo, with solid MoN favoured", "250 to 650 °C": "no growth of Mo, with solid MoO2 favoured"}, "°C": [100, 150, 200, 250, 300, 350, 400], "Mo in a cycle": [0, 0, 0, 0, 0, 0, 0], "Mo from the precursor alone": [0, 0, 0, 0.029, 0, 0, 0], "at_400_°C_where_the_cycles_give_no_growth": {"left_on_each_nm2": {"O*": 17, "N*": 7.7}, "most_limiting_step": "The face is still slowly filling with O, of which the doses remove less than they bring."}}, "optB88-vdW": {"outcomes": {"50 °C": "no growth of Mo, with solid MoO2 favoured", "75 to 200 °C": "no growth of Mo, with solid MoN favoured", "225 °C": "no growth of Mo, with solid MoO2 favoured", "250 to 350 °C": "no growth of Mo, with solid MoO2 favoured; the precursor by itself deposits more if its residues can form MoO2", "375 to 650 °C": "no growth of Mo, with solid MoO2 favoured"}, "°C": [100, 150, 200, 250, 300, 350, 400], "Mo in a cycle": [0, 0, 0.015, 0, 0, 0, 0], "Mo from the precursor alone": [0, 0, 0.028, 0.027, 0, 0, 0], "the same if its residues can form solids": [0, 0.035, 0.023, 0.29, 1.1, 0.74, 0.0093], "still_changing_in_the_last_cycle": "200 °C", "earlier_cycles_that_did_grow_where_the_last_doesn't,_if_ten_or_more": {"225 °C": 13}, "at_400_°C_where_the_cycles_give_no_growth": {"left_on_each_nm2": {"O*": 17, "N*": 7.4}, "most_limiting_step": "The face is still slowly filling with O, of which the doses remove less than they bring."}}, "RPBE": {"outcomes": {"50 to 500 °C": "no growth of Mo", "525 to 550 °C": "etching", "575 to 650 °C": "the equations couldn't be integrated"}, "°C": [100, 150, 200, 250, 300, 350, 400], "Mo in a cycle": [0, 0, 0, 0, 0, 0, 0], "Mo from the precursor alone": [0, 0, 0, 0, 0, 0, -0.0052], "at_400_°C_where_the_cycles_give_no_growth": {"left_on_each_nm2": {"N*": 5.4, "MoO3*": 3.4, "O*": 2.8}}}, "rev-vdW-DF2, if every adsorbate crowds every other": {"50 to 225 °C": "no growth of Mo, with solid MoO2 favoured", "250 to 325 °C": "no growth of Mo, with solid MoO2 favoured; the precursor by itself deposits more if its residues can form MoO2", "350 to 650 °C": "no growth of Mo, with solid MoO2 favoured"}, "rev-vdW-DF2, if a metal atom can join or leave the film with one halogen, as at a kink": {"50 to 225 °C": "no growth of Mo, with solid MoN favoured", "250 to 325 °C": "no growth of Mo, with solid MoO2 favoured; the precursor by itself deposits more if its residues can form MoO2", "350 to 650 °C": "no growth of Mo, with solid MoO2 favoured"}}, "one_simulated_cycle": {"about": "Cycle 100 of rev-vdW-DF2's simulation at 400 °C, on each nm². Only the largest amounts are given.", "doses": [{"dose": "MoO2I2", "gases_given_off_less_taken_up": {"N2(g)": 0.092}, "left_after_its_purge": {"O*": 16, "N*": 7.3}}, {"dose": "NH3", "gases_given_off_less_taken_up": {"H2(g)": 760, "NH3(g)": -510, "N2(g)": 260}, "left_after_its_purge": {"O*": 16, "N*": 7.5}}]}, "simulated_window_up_to_400_°C": {"rev-vdW-DF2": "none", "r²SCAN+rVV10": "none", "optB88-vdW": "none", "RPBE": "none", "agreement": "No functional has one.", "rev-vdW-DF2, if every adsorbate crowds every other": "none", "rev-vdW-DF2, if a metal atom can join or leave the film with one halogen, as at a kink": "none"}}